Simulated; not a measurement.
{"formula": "CoPa2SnO8", "space_group": "Cmmm", "property": "Mössbauer parameters", "of": {"nucleus": "119Sn"}, "method": {"name": "r²SCAN", "program": "dft", "known_error": "In our tests its isomer shifts missed 27 measured ones by 0.12 mm/s on average, and its splittings were typically a quarter off, and too large for tin(II)."}, "notes": ["The parameters are for atoms at rest. Velocities are for the γ ray of 23.87 keV. They are calculated without the U, on the structure and in the magnetic order that r²SCAN+U gave. The splitting has the sign of eQVzz, for the excited level's tabulated quadrupole moment Q of −132 mb (Stone, IAEA, INDC(NDS)-0833, 2021).", "The hyperfine field rests on the calculated magnetic order, leaves out its orbital and dipolar parts, and isn't given as a value. At Sb in Pd₂MnSb it was 15% too large (Phys. Rev. C 13, OSTI 7362589).", "The isomer shift is against CaSnO₃ or SnO₂, from the density at the nucleus by a straight line that is fitted to the measured shifts of 27 sites. How well it ranks similar crystals hasn't been tested.", "Spin–orbit coupling is left out, which can move the gradients at and beside Pa and Sn. In our tests it moved some heavy elements' by next to nothing, and Bi's in Bi₂Se₃ by over half.", "The gradients are those of the magnetic state, whose order, uneven filling of the orbitals or slight distortion can give a site a gradient or an asymmetry that the structure's symmetry forbids.", "The remaining notes are on the crystal's structure and ground state.", "Few compounds of Pa have been made, so a missing competing phase is likelier than usual.", "In our tests on oxides, the gap in r²SCAN with a U missed measured ones by 0.5 eV on average, and was about as often too wide as too narrow.", "With spin–orbit coupling a gap in r²SCAN+U is usually too narrow, so it needn't be nearer the real one than the gap without.", "r²SCAN+U can choose the wrong magnetic order, or give one to a crystal that really has none."], "caution": "The crystal's structure or ground state is in some doubt; see the notes after the results.", "structure": {"cell": {"a": 6.729, "b": 6.856, "c": 7.045}, "sites": [["Co", "2a", 0, 0, 0], ["Pa", "4l", 0, 0.5, 0.2465], ["Sn", "2d", 0, 0, 0.5], ["O", "4g", 0.3017, 0, 0], ["O", "4h", 0.3038, 0, 0.5], ["O", "8n", 0, 0.1909, 0.2681]], "relaxed_in": "r²SCAN+U (U = 2.3 eV on Co)", "starting_structure": "a calculated one from the Alexandria database"}, "values": {"sites": {"Sn": {"isomer_shift_mm_per_s": 0.14, "quadrupole_splitting_mm_per_s": -0.57, "Vzz_1e21_V_per_m2": 6.31, "asymmetry": 0.74, "Vzz_axis": "along b", "contact_hyperfine_field_T": null}}}, "ground_state": {"method": "r²SCAN+U", "program": "dft", "energy_above_hull_meV_per_atom": 66, "magnetic_order": "antiferromagnetic"}, "notes_on_the_results": {"notes": ["At Sn the calculation gives a contact hyperfine field of zero.", "By Löwdin's projections, Sn's valence shell holds 0.82 s and 1.44 p electrons, of which the p orbital along the axis of Vzz holds 0.45 electrons, and the two across it 0.50 each on average. These counts move charge from anions to cations, so they compare only between sites with like neighbours, and to about 0.03 electron. In our tests an imbalance of under 0.2 electron followed the gradient poorly. In a few test crystals an s electron was worth about +3.6 mm/s of shift, and a p electron −0.4.", "The remaining notes are on the crystal's structure and ground state.", "The electrons with a U may settle in several states, and this is the lowest that a search found in this cell."]}, "run_times": {"this_property": ["r²SCAN single point (24 atoms, 32 k-points, spin-polarised): 2.2 min on 4 vCPUs (Intel Xeon).", "r²SCAN single point, 2 runs (24 atoms, 120 k-points, spin-polarised): 63 to 70 s each on 16 vCPUs (Intel Xeon).", "r²SCAN single point with electric field gradients (24 atoms, 120 k-points, spin-polarised): 1.7 min on 16 vCPUs (Intel Xeon).", "Together these used 72 vCPU-minutes."]}}